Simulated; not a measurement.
{"formula": "SrZr(PO4)2", "space_group": "P-1", "property": "point defect", "of": {"defect": "interstitial O"}, "method": {"name": "r²SCAN supercell at one k-point, searched from several starting structures in PBEsol, relaxed in VASP, given its energies by single points in our DFT code, corrected for its size, and set against HSE06's band edges", "program": "VASP 6.6.1 for the supercells' structures, with our DFT code for their energies, our DFT code for the band edges and the permittivity, and pydefect 0.10.1 for the correction", "known_error": "This sort of defect wasn't checked systematically, but donors' levels deeper than 0.1 eV were 0.4 eV from measured ones on average, and anion vacancies' 0.6 eV; formation energies were 0.5 eV off for Schottky and Frenkel pairs, nearly all in halides, and a like calculation of neutral oxygen vacancies was 0.8 eV off. All those tests but the oxygen vacancies' had VASP's energies for the supercells, and not our DFT code's. The cells weren't relaxed again in our DFT code, which would usually change the energies only slightly. A capture's relaxation and emission peak are more sensitive to that."}, "notes": ["Charges from +2 to −2 were calculated, in a supercell of 96 atoms whose images lie 10.8 Å apart. There, at one mean-value k-point, away from Γ, VASP relaxed 16 defect structures with PBEsol, and then, with r²SCAN, the best at each charge that the defect held. A relaxation stops, often at its first step in the second functional, once it is predicted to gain under 4 meV more in the first or 8 meV in the second, and that gain is counted. One that runs out of steps may have up to 50 meV left. The size correction (after Kumagai and Oba) uses a static permittivity of 8.6 to 11.8 by axis.", "The remaining notes are on the crystal's structure and ground state.", "The gap in r²SCAN is typically 20 to 30% too narrow, by our tests."], "caution": "Some of these results are doubtful; see the notes after them.", "structure": {"cell": {"a": 5.143, "b": 7.753, "c": 7.911, "alpha": 92.6, "beta": 95.97, "gamma": 90.35}, "sites": [["Sr", "2i", 0.1988, 0.0241, 0.2705], ["Zr", "2i", 0.1614, 0.5268, 0.2224], ["P", "2i", 0.2847, 0.2492, 0.872], ["P", "2i", 0.2995, 0.7098, 0.6251], ["O", "2i", 0.0617, 0.6858, 0.7281], ["O", "2i", 0.0878, 0.2574, 0.7091], ["O", "2i", 0.192, 0.4175, 0.9663], ["O", "2i", 0.2387, 0.0872, 0.961], ["O", "2i", 0.2697, 0.5803, 0.4732], ["O", "2i", 0.3105, 0.8971, 0.5778], ["O", "2i", 0.4301, 0.7266, 0.1679], ["O", "2i", 0.4518, 0.3335, 0.2594]], "relaxed_in": "r²SCAN", "starting_structure": "a calculated one from the Materials Project"}, "values": {"host_band_gap_eV": 6.1, "stable_charges": [2, 1, 0, -2], "transition_levels": [{"charges": "+2/+1", "above_valence_band_eV": 0.32, "below_conduction_band_eV": 5.78}, {"charges": "+1/0", "above_valence_band_eV": 1.7, "below_conduction_band_eV": 4.39}, {"charges": "0/-2", "above_valence_band_eV": 3.25, "below_conduction_band_eV": 2.85}], "formation_energy_with_fermi_level_at_valence_band_top_eV": {"+2": 1.01, "+1": 1.32, "0": 3.03, "-1": 6.55, "-2": 9.53}, "formation_energy_with_fermi_level_in_mid_gap_eV": 3.03, "growth_for_these_energies": {"favours_the_defect": "most", "chemical_potentials_from_elements_at_0_K_eV": {"O": -1.1}, "in_equilibrium_with": ["O₂ gas at 1000 K and 1 bar"]}, "opposite_growth": {"chemical_potentials_from_elements_at_0_K_eV": {"O": -3.56}, "in_equilibrium_with": ["elemental P", "solid Sr₃(PO₄)₂ from the Materials Project", "solid SrZr₄(PO₄)₆ from the Materials Project", "solid ZrO₂ from the Materials Project"], "adds_to_formation_energy_eV": 2.46}, "unpaired_electrons": {"+2": 0, "+1": 1, "0": 0, "-2": 0}, "capture_of_a_carrier": {"charge_before": -1, "captures": "electron", "zero_phonon_line_eV": 3.12, "relaxation_energy_eV": 1.93, "mean_phonon_energy_meV": 86, "huang_rhys_factor": null, "classical_barrier_to_nonradiative_capture_eV": 0.19, "emission_peak_if_radiative_eV": 1.19, "emission_width_at_300_K_eV": 0.99}}, "ground_state": {"method": "r²SCAN", "program": "our DFT code", "energy_above_hull_meV_per_atom": 5, "magnetic_order": "none"}, "notes_on_the_results": {"notes": ["Aligned by the mean electrostatic potential, HSE06's valence-band top lies 0.82 eV below r²SCAN's, and its conduction-band bottom 0.43 eV above r²SCAN's, whose gap is 4.85 eV with the supercell's settings. Unless it is said below, a deep level stays put while those edges move, so its depth changes by that edge's shift.", "The formation energies and levels are from single points in our DFT code with r²SCAN, at the same k-point, on the structures that VASP relaxed: the perfect cell's and the defect's at charges of +2, +1, 0, −1 and −2. The elements' energies are our DFT code's too, as the chemical potentials are. The structures, the spins, the orbitals that decide which states count and the relaxation that follows a capture are VASP's. So are r²SCAN's own gap and band edges above, and the energy by which the perfect crystal traps a carrier, which therefore compares only roughly with the energies here.", "The level (0/−2) takes more than one electron at once (negative U), and there the charge −1 lies 0.27 eV higher.", "At a charge of −2, it has 1 P at 1.73 Å, 1 Zr at 2.16 Å and 1 Sr at 2.60 Å. At a charge of 0, it has 1 O at 1.52 Å. At a charge of +1, with one unpaired electron and 63% of the atoms' spin on one O, it has 1 O at 1.36 Å. At a charge of +2, it has 2 O at 1.44 to 1.53 Å.", "These energies put the crystal 5 meV per atom above its competing phases of other formulas, which is within the functional's error, so it is taken as level with them, which narrows the chemical potentials' range or fixes them. From its element at 0 K, whatever else that would form, it costs 1.10 eV less.", "At a charge of −1 the defect can capture an electron from the conduction-band bottom, which frees 3.12 eV. The atoms then move, by 5.8 amu^½ Å in mass-weighted distance, and give 1.93 eV to phonons, so the emission peaks at 1.19 eV. Of that relaxation, 0.47 eV is the correction for the cell's size, mostly for the ions' polarisation beyond it. The motion and its forces are only those within the cell. By the forces that set off that motion, the phonons' mean energy is 86 meV, and so the Huang–Rhys factor is 22. That makes the band 0.96 eV wide at half its height in the cold, and 0.99 eV at 300 K. The two states' parabolas cross 0.19 eV up, which is the classical barrier to capture without light. Any error in HSE06's gap passes into these energies. This capture is at the level (−1/−2), 2.98 eV above the valence-band top and 3.12 eV below the conduction-band bottom. That isn't among the levels above, since the state at a charge of −1 misses being stable by 0.27 eV where it comes nearest. In that state, with one unpaired electron and 93% of the atoms' spin on two O, it has 1 P at 1.78 Å, 1 O at 1.94 Å and 2 Zr at 2.34 Å. Stiff modes rule the phonons' mean energy, and far softer ones the atoms' motion, so that Huang–Rhys factor can't be trusted. The electron is taken from its band's edge, though by this method it first traps itself in this crystal, by 0.94 eV, which would lower the zero-phonon line by as much. In our tests in GaN, this method's emission peaks were 0.15 to 0.9 eV too low.", "O₂ is taken as no richer than at 1000 K and 1 bar, and all else is at 0 K. With the Fermi level less than 1.33 eV below the conduction-band bottom its energy is below zero, so it would form until it had pushed the Fermi level back.", "The level (+2/+1) lies inside r²SCAN's own valence band, and would leave the gap if it moved with that edge to HSE06's. By this method, the last hole at a charge of +2 is bound hardly more deeply, if at all, than one that traps itself in the perfect crystal, which gains 1.15 eV with its self-interaction avoided. So it may belong or pass to the host, and that charge may not be stable. Each charge's spin was chosen at a k-point that splits degenerate levels, and in PBEsol unless another came close there, so a higher one may be the true one. Only its likeliest places were calculated, so a lower one may have been missed. Only the nearest neighbours are listed, so longer bonds may be left out. HSE06 often makes so wide a gap too narrow, by a few tenths of an eV or, in the widest, by over 2 eV, so levels may lie further from one edge or both than is given, and one just inside the true gap may be missed. The edges' error also passes into the formation energies of charged states, and of those with a shallow or localised carrier."]}, "run_times": {"this_property": ["Our DFT code, r²SCAN single point (24 atoms, 36 k-points): 18 s on 4 vCPUs (Intel Xeon).", "Our DFT code, HSE06 single point with band energies (24 atoms, 16 k-points, bands at 2 k-points): 95 s on 16 vCPUs (AMD EPYC).", "Our DFT code, r²SCAN single point with band energies (24 atoms, 64 k-points, bands at 4 k-points): 11 s on 16 vCPUs (AMD EPYC).", "Our DFT code, r²SCAN DFPT Γ-point phonons, permittivity and Born charges with their ground state (24 atoms, 36 k-points, further k-points of its own for the field's response): 63 s on 16 vCPUs (AMD EPYC).", "pydefect, finite-size charge corrections, 17 runs: 2 to 3 s each on 4 vCPUs (AMD EPYC), summing to 44 s.", "Our DFT code, r²SCAN single point, 6 runs (1 k-point): from 33 s (97 atoms, charged cell) to 67 s (97 atoms, spin-polarised, charged cell) on 4 vCPUs (Intel Xeon), summing to 4.9 min.", "Its runs, timed or not, include those on the perfect crystal, and any on an element, but not those behind its hull of competing phases."]}}